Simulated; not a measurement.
{"material": "amorphous Ge₄₆S₄₉Te₅", "nominal_atomic_percent": {"Ge": 46.0, "S": 49.0, "Te": 5.0}, "how_its_cells_were_made": "A learned potential (a NEP) cooled 6 melts of about 100 atoms (starting temperature 1200 K) at 0.7 K/ps, under 0.3 GPa, and another, PET-MAD, annealed them. VASP, in r²SCAN+rVV10 without spin, then relaxed each glass's atoms and volume at 0 K. The melts were cooled under a load, which was chosen to bring six trial glasses near their measured densities. So fast a quench leaves more disorder than a real glass has, and the composition may really crystallise or unmix.", "cell": "Number 5 of 6. One cell's values scatter about the glass's.", "atoms_in_the_cell": {"Ge": 46, "S": 49, "Te": 5}, "structure": {"method": "A learned potential's quench, last relaxed in r²SCAN+rVV10 by our DFT code.", "cubic_cell_side_angstrom": 13.454, "positions_angstrom": {"Ge": [[1.2, 1.89, 6.64], [8.49, 8.23, 11.74], [7.48, 3.55, 8.82], [4.81, 9.74, 12.72], [4.56, 8.24, 9.07], [7.65, 0.37, 6.98], [4.01, 10.99, 3.02], [7.58, 8.55, 8.2], [11.15, 7.52, 11.36], [2.62, 0.99, 4.88], [4.36, 4.92, 12.8], [4.18, 3.73, 9.16], [2.17, 7.17, 4.55], [11.56, 11.09, 11.99], [1.66, 4.28, 6.65], [1.69, 13.33, 2.88], [1.01, 4.28, 10.45], [12.04, 11.32, 4.14], [8.49, 5.88, 5.17], [6.19, 2.13, 12.39], [12.68, 5.19, 0.16], [8.88, 5.19, 7.53], [3.41, 11.21, 6.5], [11.36, 13.4, 7.45], [7.95, 1.78, 10.54], [10.33, 2.04, 11.04], [9.51, 7.99, 3.07], [0.45, 4.16, 3.11], [8.24, 11.49, 0.29], [9.27, 4.87, 12.84], [4.87, 13.16, 1.96], [4.05, 2.76, 3.89], [0.5, 8.89, 6.44], [1.97, 11.05, 9.93], [10.77, 1.88, 13.42], [0.62, 1.8, 11.15], [12.53, 8.84, 9.68], [5.18, 0.44, 8.81], [11.84, 13.28, 1.07], [9.02, 10.76, 5.36], [8.77, 12.67, 2.5], [2.88, 4.21, 2.3], [1.53, 8.76, 12.54], [3.1, 7.68, 1.65], [10.7, 3.03, 5.95], [10.26, 3.97, 3.41]], "S": [[9.2, 7.1, 8.69], [6.74, 9.14, 10.21], [6.04, 4.99, 9.7], [2.37, 7.78, 6.85], [2.96, 0.62, 1.2], [10.83, 11.46, 1.98], [0.62, 5.21, 8.4], [3.69, 7.55, 12.68], [13.06, 0.67, 2.75], [5.83, 7.81, 7.15], [7.46, 13.31, 9.45], [12.15, 8.29, 7.56], [9.6, 1.61, 7.53], [12.1, 1.49, 9.84], [7.54, 6.22, 12.63], [0.46, 5.42, 5.12], [10.28, 4.33, 10.94], [10.62, 6.15, 4.4], [1.35, 8.68, 10.05], [7.86, 9.28, 0.26], [10.28, 12.66, 5.24], [7.61, 7.78, 4.49], [12.12, 11.08, 9.84], [4.48, 5.82, 2.08], [6.25, 2.27, 7.33], [8.91, 2.99, 0.65], [4.25, 13.18, 5.78], [1.76, 11.12, 2.86], [8.36, 10.58, 7.48], [12.79, 2.96, 0.21], [0.29, 6.15, 1.82], [7.96, 4.16, 3.86], [10.68, 9.39, 4.79], [4.16, 10.7, 8.6], [7.64, 10.97, 3.65], [3.09, 5.17, 10.64], [2.73, 10.87, 12.31], [10.68, 6.02, 0.68], [12.52, 1.49, 5.95], [4.9, 9.37, 1.77], [11.06, 4.62, 7.5], [4.57, 1.76, 10.74], [9.53, 12.07, 11.94], [4.35, 9.88, 4.96], [0.22, 8.55, 4.29], [2.58, 3.7, 0.13], [13.11, 12.46, 12.91], [11.7, 9.14, 12.98], [13.44, 6.06, 11.7]], "Te": [[0.85, 11.43, 6.92], [1.93, 0.9, 8.85], [4.13, 4.68, 5.77], [6.3, 1.49, 3.21], [5.92, 12.75, 12.98]]}}, "density": {"method": "The volume that VASP's r²SCAN+rVV10 gave after the learned potential's quench.", "known_error": "It was about 4% under the measured density in 32 chalcogenide glasses and films.", "g_per_cm3": 3.78}, "thermal_conductivity": {"method": "Calculated by the harmonic theory of Allen and Feldman, in r²SCAN+rVV10 without spin, by our plane-wave PAW DFT code. That relaxed the cell's atoms again at its volume, to 0.003 eV/Å, and found its force constants by perturbation theory, at 300 eV and Γ. They were interpolated to 4×4×4 wavevectors, with the long-ranged forces of the Born charges. A mode's diffusivity sums its couplings to the others by the heat flux, and we gave that sum's delta function a Gaussian's standard deviation of 0.54 meV, which is four spacings of the lower half of the modes. The modes have Bose–Einstein statistics, and the structure is frozen at every temperature. Anharmonicity, the long free paths of sound waves, any electrons' heat and a film's interfaces are left out.", "known_error": "It usually reads low, and it failed its check on changes. For about 35 chalcogenide glasses and films at room temperature, it gave a median of about 0.75 of the measured value, and 0.6 to 1.15 for eight in ten. Most bulk selenides read about 0.7, as did Ge₂Sb₂Te₅, the best-measured film, while one laboratory's films and two Te-rich glasses mostly read high. It followed the changes among bulk Ge–Ga–Se glasses, but among like tellurides it did worse than assuming none. Other temperatures are unchecked, and many such glasses soften or crystallise below 600 K.", "at_300_k_w_per_m_k": 0.239, "along_x_y_and_z_at_300_k_w_per_m_k": [0.215, 0.241, 0.26], "by_temperature_w_per_m_k": {"100 K": 0.195, "150 K": 0.217, "200 K": 0.229, "250 K": 0.235, "300 K": 0.239, "400 K": 0.243, "500 K": 0.245, "600 K": 0.246}}, "dielectric_response": {"method": "Perturbation theory in r²SCAN+rVV10 by our DFT code, on one shifted k-point, with the ions' part from the harmonic modes at Γ. One soft mode can dominate that part in a cell.", "known_error": "These weren't checked against measurements, and defect levels in a quenched cell's gap can inflate them. In 99 chalcogenide cells the electronic constant was a median 6% above that of a method in VASP, and the static one 9%. In this cell, the program warned that the k-points may be too few for this response.", "electronic_dielectric_constant": 8.87, "static_dielectric_constant": 18.3, "mean_born_charges_e": {"Ge": 2.28, "S": -2.0, "Te": -1.44}}, "run_times": ["r²SCAN+rVV10 relaxation, perturbation theory with a field and Allen–Feldman sums in our DFT code (100 atoms): 589 s on 16 vCPUs (AMD EPYC)."]}